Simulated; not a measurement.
{"formula": "YRh3Si2", "space_group": "P6/mmm", "property": "phonon-limited electrical resistivity", "method": {"name": "An attempt at harmonic phonons and their coupling to the electrons by linear response in r²SCAN, without spin–orbit coupling", "program": "dft", "known_error": "In our tests, several metals that have been made had an imaginary phonon in PBEsol, and of the 48 that didn't, three had one in r²SCAN."}, "notes": ["The remaining notes are on the crystal's structure and ground state.", "A real form can lie above another if it is made at high pressure or temperature. DFT can also misrank two forms, as r²SCAN puts rutile above anatase, and hcp Co above bcc."], "caution": "The crystal's structure or ground state is in some doubt; see the notes after the results.", "values": {"resistivity_300K_microohm_cm": null}, "structure": {"cell": {"a": 5.495, "c": 3.638}, "sites": [["Y", "1a", 0, 0, 0], ["Rh", "3g", 0.5, 0, 0.5], ["Si", "2c", "1/3", "2/3", 0]], "relaxed_in": "r²SCAN", "starting_structure": "a calculated one from the Materials Project"}, "ground_state": {"method": "r²SCAN", "program": "dft", "energy_above_hull_meV_per_atom": 48, "magnetic_order": "none"}, "notes_on_the_results": {"notes": ["No value is given. In r²SCAN it has an imaginary harmonic phonon, of 16.0i meV at q = (0.33, 0, 0.5) in the reciprocal axes of the cell that is given. The crystal may distort, or be held by its atoms' own motion, or the functional may be wrong. In that phonon, Si has 62% of the atoms' mean square displacement and Rh 35%. That displacement is 65% in the plane of a and b and 35% along c. Of the mean square motion between Si and its nearest neighbours (Rh), nearly all is across the bonds.", "The remaining notes are on the crystal's structure and ground state.", "The crystal lies 48 meV per atom above another structure of this formula, one from the Materials Project in space group Imma."]}, "run_times": {"this_property": ["r²SCAN single point, 2 runs (6 atoms): 6 s (175 k-points) and 11 s (1,134 k-points) on 4 vCPUs (Intel Xeon).", "r²SCAN relaxation (6 atoms, 490 k-points, 4 steps): 10 s on 4 vCPUs (Intel Xeon).", "r²SCAN relaxation (6 atoms, 1,134 k-points, 4 steps): 9 s on 16 vCPUs (Intel Xeon).", "r²SCAN DFPT electron–phonon coupling with its ground state, Boltzmann resistivity and Eliashberg equations, stopped early after an imaginary phonon (6 atoms, 288 k-points, 36-point q-mesh): 58 s on 60 vCPUs (Intel Xeon).", "Together these used 62 vCPU-minutes."]}}